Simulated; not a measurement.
{"material": "amorphous As₁₁Ge₅Se₈₄", "family": "selector and phase-change alloys", "design": {"base": "Se", "second": "Ge", "second_percent": 5, "third": "As", "third_percent": 11, "fourth": null, "fourth_percent": 0}, "nominal_atomic_percent": {"As": 11.0, "Ge": 5.0, "Se": 84.0}, "method": "One cell of this glass, which learned potentials quenched from the melt and DFT then relaxed. One cell's values scatter about the glass's. The melts were cooled under a load, which was chosen to bring six trial glasses near their measured densities. So fast a quench leaves more disorder than a real glass has, and the composition may really crystallise or unmix. VASP then calculated the cells in r²SCAN+rVV10 at one k-point, without spin. A cell counts as relaxed if no force is over 0.15 eV/Å. A learned potential proposes how the ions follow a strain or a field, and directions in which it slides are pinned. That can leave one cell's modulus a fifth too high. The moduli are Voigt's averages, an upper bound. Neighbours are counted within 0.4 Å of the sum of their covalent radii but not across four-membered rings, and their means are over the atoms. The mean bond length averages each kind of bond's median. The formation energy is from the elements' crystals and molecules, whose runs had their own cutoff and k-meshes, with no correction. The electrons' responses are plain r²SCAN's. The spectrum is of independent electrons on a finer mesh, with the empty bands raised by HSE06's shift. Tauc's line is fitted where α is 100,000 to 400,000 per cm. The index is at 1550 nm, from that spectrum alone. The index leaves out the defects' absorption, below the Tauc gap or under 0.25 eV in r²SCAN. A nearly gapless cell's index can be a fifth from the others'.", "check_against_measurements": {"summary": "Against measurements on chalcogenide films and glasses, this method's mean error, and its root-mean-square error in a change, were: density 3% low and 4% (32 cases, and 1 with no value); Young's modulus 14% low and 20% (32 cases); index 7% high and 11% (18 cases); dielectric constant κ 4% high and 24% (8 cases, and 2 with no value); Tauc gap 22% low and 29% (27 cases). Over amorphous materials of all sorts, they were 1% high and 2% for 50 bond lengths, and 1% high and 13% for 53 coordination numbers. Between like materials the Tauc gap did no better than predicting no change. There were too few cases to judge dielectric constant κ. No formation energy or thermal conductivity was compared.", "properties": {"density": {"bar": "met", "least_change_taken_as_resolved": "10%"}, "Young's modulus": {"bar": "missed, with an error in a change of 20%, against a bar of 13% and 44% for predicting no change", "least_change_taken_as_resolved": "22%"}, "refractive index": {"bar": "missed, with an error in a change of 11%, against a bar of 3.5% and 22% for predicting no change", "least_change_taken_as_resolved": "13%"}, "mean bond length": {"bar": "missed, with an error in a change of 2.7% among films, against a bar of 2% and 22% for predicting no change", "least_change_taken_as_resolved": "4%"}, "mean coordination number": {"bar": "missed, with an error in a change of 13% (15% among films), against a bar of 10% and 69% for predicting no change", "least_change_taken_as_resolved": "17%"}}, "failed": {"Tauc gap, between like materials": "an error in a change of 29%, against a bar of 9% and 24% for predicting no change"}}, "atoms_in_the_cell": {"As": 10, "Ge": 5, "Se": 82}, "density_g_per_cm3": 4.383, "youngs_modulus_gpa": 16.274, "mean_coordination": 2.206, "mean_bond_length_angstrom": 2.385, "formation_energy_ev_per_atom": 0.003, "static_dielectric_constant": 9.224, "refractive_index": 2.756, "tauc_gap_ev": 1.379, "bulk_modulus_gpa": 12.177, "shear_modulus_gpa": 6.371, "electronic_dielectric_constant": 7.373, "hse06_gap_between_levels_at_gamma_ev": 1.728, "failures": [], "structure_from_the_learned_potential": {"cubic_cell_side_angstrom": 14.302, "positions_angstrom": {"As": [[1.564, 5.651, 2.714], [8.107, 5.364, 3.913], [3.874, 14.044, 0.354], [13.401, 4.551, 7.82], [1.215, 10.098, 1.478], [6.714, 12.605, 7.164], [4.403, 4.392, 10.183], [13.101, 13.235, 10.925], [5.167, 9.468, 6.654], [0.67, 8.186, 5.918]], "Ge": [[6.261, 1.54, 8.622], [2.122, 6.336, 8.114], [6.64, 12.399, 14.203], [1.844, 11.903, 4.39], [0.774, 12.997, 7.959]], "Se": [[2.922, 1.021, 9.874], [3.625, 4.424, 3.259], [6.907, 8.478, 11.082], [8.02, 10.211, 2.355], [12.488, 3.74, 9.939], [4.888, 7.612, 1.925], [5.836, 10.496, 10.322], [6.511, 8.087, 3.558], [13.001, 10.323, 5.344], [5.38, 11.554, 5.454], [14.015, 7.807, 12.285], [6.003, 11.346, 1.938], [11.024, 13.495, 3.867], [10.209, 4.339, 4.591], [12.318, 0.956, 8.272], [8.938, 12.269, 6.165], [11.097, 2.295, 1.8], [0.3, 13.812, 1.554], [13.046, 2.504, 6.595], [5.879, 6.635, 0.061], [4.096, 10.116, 8.8], [7.35, 4.005, 2.066], [7.114, 8.457, 13.404], [10.992, 5.856, 1.467], [12.868, 12.218, 13.092], [9.062, 6.976, 2.389], [3.173, 1.692, 13.406], [13.9, 8.3, 1.701], [0.598, 5.681, 11.782], [3.363, 13.691, 3.942], [1.544, 9.289, 12.303], [5.256, 3.598, 8.034], [0.094, 4.762, 4.397], [9.27, 0.108, 5.222], [13.242, 6.72, 4.911], [2.121, 0.667, 7.716], [12.149, 1.967, 12.545], [10.536, 5.018, 10.306], [14.124, 0.768, 12.123], [4.664, 12.53, 12.914], [14.025, 12.198, 3.317], [7.14, 0.408, 0.233], [8.609, 0.123, 11.124], [5.054, 0.082, 10.082], [2.672, 9.877, 3.42], [6.381, 0.581, 6.431], [10.882, 0.919, 14.219], [8.383, 1.975, 9.713], [2.695, 8.873, 0.004], [4.813, 3.19, 14.165], [2.758, 6.804, 5.909], [6.41, 5.039, 11.361], [0.568, 4.283, 1.003], [9.41, 13.146, 9.199], [12.302, 1.086, 3.4], [1.959, 5.053, 13.545], [10.132, 4.902, 13.854], [6.509, 2.168, 3.277], [11.81, 10.153, 12.568], [1.81, 12.824, 0.046], [6.559, 3.046, 12.595], [12.009, 9.675, 1.76], [1.639, 11.185, 6.665], [8.198, 5.311, 7.593], [1.937, 1.226, 3.528], [9.422, 3.538, 6.674], [12.865, 13.305, 7.1], [9.802, 7.037, 7.687], [8.852, 8.528, 6.152], [2.932, 2.9, 4.886], [11.641, 10.168, 10.254], [9.438, 10.92, 9.809], [9.512, 11.848, 1.177], [1.381, 4.107, 8.453], [7.83, 0.401, 2.518], [10.883, 6.425, 12.114], [0.328, 7.884, 8.335], [7.352, 9.515, 7.719], [8.645, 11.465, 13.322], [4.008, 6.676, 9.552], [0.83, 12.155, 10.189], [11.235, 9.628, 4.011]]}}, "structure_relaxed_by_dft": {"cubic_cell_side_angstrom": 14.219, "positions_angstrom": {"As": [[1.253, 5.368, 2.524], [7.736, 5.766, 3.655], [3.934, 13.865, 0.453], [13.329, 4.443, 7.573], [1.339, 9.849, 1.57], [6.882, 12.573, 7.229], [4.274, 4.509, 10.011], [13.115, 13.221, 10.94], [5.041, 9.593, 6.761], [13.935, 7.735, 6.106]], "Ge": [[6.294, 1.577, 8.713], [1.936, 6.519, 8.024], [6.813, 12.431, 14.166], [2.127, 11.86, 4.433], [0.923, 12.834, 7.976]], "Se": [[2.932, 1.069, 9.836], [3.377, 4.409, 3.326], [6.907, 8.521, 11.116], [8.571, 10.696, 2.504], [12.383, 3.687, 9.676], [4.588, 7.206, 1.881], [5.969, 10.578, 10.327], [6.106, 7.621, 3.651], [13.209, 10.051, 5.599], [5.618, 11.538, 5.423], [13.861, 7.683, 12.349], [6.336, 11.346, 2.008], [11.021, 13.264, 3.735], [10.378, 4.018, 4.208], [12.398, 0.88, 8.311], [9.178, 12.258, 6.377], [11.031, 2.227, 1.73], [0.377, 13.608, 1.516], [13.125, 2.289, 6.497], [5.79, 6.613, 14.2], [4.094, 10.419, 8.885], [6.935, 4.208, 2.014], [7.011, 8.545, 13.435], [10.625, 5.694, 1.082], [12.809, 12.207, 13.085], [9.091, 7.143, 2.15], [3.111, 1.54, 13.423], [14.001, 8.005, 2.159], [0.515, 5.623, 11.653], [3.531, 13.742, 4.031], [1.408, 9.233, 12.327], [5.236, 3.568, 7.965], [14.125, 4.42, 4.33], [9.454, 0.07, 5.236], [12.062, 5.667, 4.151], [2.227, 0.598, 7.664], [12.184, 2.169, 12.424], [10.469, 5.082, 9.895], [14.105, 0.824, 12.231], [4.793, 12.368, 12.945], [14.216, 12.156, 3.383], [7.291, 0.533, 0.304], [8.522, 0.151, 11.28], [5.052, 0.104, 10.123], [3.06, 9.965, 3.309], [6.616, 0.645, 6.516], [10.679, 1.151, 13.899], [8.381, 2.03, 9.866], [2.752, 8.713, 14.19], [4.658, 3.148, 14.159], [2.117, 7.446, 5.826], [6.247, 5.08, 11.297], [0.377, 3.87, 0.863], [9.354, 13.163, 9.287], [12.325, 0.91, 3.187], [1.797, 4.727, 13.39], [9.57, 5.096, 13.311], [6.27, 2.349, 3.352], [11.76, 10.124, 12.544], [1.927, 12.563, 0.084], [6.348, 3.057, 12.496], [12.154, 9.463, 2.033], [1.814, 11.0, 6.701], [8.347, 5.106, 7.228], [1.873, 1.169, 3.651], [9.976, 3.573, 6.491], [12.9, 13.095, 7.192], [9.696, 7.065, 7.338], [8.504, 8.508, 5.951], [2.614, 2.95, 5.005], [11.643, 10.204, 10.225], [9.419, 10.889, 9.79], [9.785, 12.123, 1.096], [1.453, 4.204, 8.154], [7.728, 0.661, 2.671], [10.577, 6.55, 11.688], [14.178, 7.787, 8.545], [7.214, 9.377, 7.79], [8.781, 11.497, 13.198], [3.996, 6.786, 9.198], [0.939, 12.091, 10.235], [11.374, 9.375, 4.277]]}}, "run_times": ["melt and quench on a learned NEP in LAMMPS, and an anneal on PET-MAD-S 1.6, 6 runs (97 to 104 atoms): 805 to 894 s each on 4 vCPUs (AMD EPYC).", "r²SCAN+rVV10 relaxation in VASP, 6 runs (97 to 104 atoms): 435 to 1,487 s each on 16 vCPUs (AMD EPYC, Intel Xeon).", "r²SCAN response to a field in VASP, 4 runs (97 to 104 atoms): 1,199 to 3,640 s each on 16 vCPUs (AMD EPYC, Intel Xeon).", "r²SCAN+rVV10 force constants in VASP, 4 runs (97 to 104 atoms): 363 to 674 s each on 16 vCPUs (AMD EPYC, Intel Xeon).", "r²SCAN+rVV10 elastic constants in VASP, 6 runs (97 to 104 atoms): 685 to 1,246 s each on 16 vCPUs (AMD EPYC, Intel Xeon).", "HSE06 levels in VASP, 4 runs (97 to 104 atoms): 253 to 262 s each on 16 vCPUs (AMD EPYC, Intel Xeon).", "r²SCAN optical spectrum in VASP, 4 runs (97 to 104 atoms): 484 to 869 s each on 16 vCPUs (AMD EPYC, Intel Xeon)."]}